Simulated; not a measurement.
{"reaction": "[Ti(SH)4]2 → 2 Ti(SH)4", "what": "Splitting the dimer of tetrakis(sulfanyl)titanium, in the gas", "ligands": {"SH": "sulfanyl"}, "about": "Each species is calculated as one uncharged molecule in vacuum, in its lowest form found, whatever its form in a real solid, liquid or vapour. Molecules are chosen to fill series, and some have never been made.", "series": ["Splitting the dimer of M(SH)4, in the gas", "Splitting the dimer of TiZ4, in the gas"], "method": {"program": "The DFT code, in Gaussian basis sets, with all electrons and scalar relativity (X2C).", "structures": "Shapes, conformers and spins were searched with the learned potential OrbMol-v2. The lowest few of each spin were then relaxed in PBE0-D3(BJ), which also gave the harmonic vibrations. That used x2c-TZVPPall on C and H, and the energies' basis on other atoms.", "energies": "Single points on those structures, each with a search for lower electronic states, in x2c-TZVPPall (quadruple zeta from K on) with added diffuse functions, and with no counterpoise correction. Open shells are unrestricted, and so is a singlet where that lowers it. Each species has the spin that is lowest in ωB97M-V, which is the main method. ωB97M(2) is a double hybrid.", "CCSD(T)": "On restricted Hartree–Fock orbitals, in x2c-TZVPPall, plus MP2's change on going to x2c-QZVPPall with added diffuse functions. Hf to Hg instead have cc-pwCVTZ-PP and cc-pwCVQZ-PP, with core potentials. The valence is correlated, with any shells just under it, and the rest is frozen. It isn't extrapolated to a complete basis.", "thermal_terms": "An ideal gas at 1 bar, of rigid rotors with PBE0-D3(BJ)'s unscaled harmonic vibrations. The entropy of modes under about 100 cm⁻¹ is damped by Grimme's formula. Only one conformer counts, so entropies and free energies of floppy molecules are rough. All the methods share these terms, and the spin–orbit shift.", "charges_and_bond_orders": "Intrinsic charges and spin populations come from the DFT code's own form of intrinsic atomic orbitals, and bond orders are Wiberg–Mayer indices in similar orbitals.", "spin_orbit_coupling": "Only degenerate radicals' first-order lowering is counted, from their PBE0 orbitals, or for a free atom from the DFT code's built-in PBE atom."}, "check_against_measurements": "This reaction counts as unchecked, as the check had too few cases like it. On 20 measured enthalpies of splitting dimers (halides of Li, Na, K, Al, Ga, In, Sn and Fe, and Al2Me6), ωB97M-V is off by a mean of 5 kJ/mol (3.1%), and passes the marks that were set beforehand.", "check_of_the_search": "Of 139 random reactions that were searched again, with 2.5 times the effort and other random starts, 0 of 263 species and 2 of 32 saddles came out over 4 kJ/mol lower. The largest fall in a barrier was 41 kJ/mol (13%). The reaction enthalpies moved by a mean of 0.1 kJ/mol (0.04%). That leaves out 1 whose repeat hadn't ended.", "products_less_reactants": {"enthalpy_at_298_K_kJ_per_mol": {"ωB97M-V": 83.9, "PBE0-D3(BJ)": 102.9, "r²SCAN-D4": 73.1, "ωB97M(2)": 102.1, "CCSD(T)": 98.3}, "agreement": "The 5 values agree on its sign. They span 30 kJ/mol, or 36% of ωB97M-V's.", "its_parts_kJ_per_mol": {"ωB97M-V electronic energy": 96.1, "spin–orbit shift": 0.0, "PBE0-D3(BJ) zero-point energy": -17.0, "heating to 298 K": 4.8}, "PBE0-D3(BJ)_entropy_at_298_K_J_per_mol_K": 228, "ωB97M-V_Gibbs_energy_at_1_bar_kJ_per_mol": {"298 K": 16, "500 K": -31, "700 K": -76}, "D3(BJ)_dispersion's_part_of_PBE0's_value_kJ_per_mol": 46.0}, "ceilings_on_the_rate": {"method": "A rough ceiling, as no path was searched: the equilibrium constant, times the rate at which the two products would rejoin if every collision of hard spheres 5 Å across did so, and at most kT/h. A barrier to rejoining, a change of spin or the need to line up makes the real rate lower, perhaps by powers of ten. It's the forward rate alone, in the high-pressure limit, so a small molecule at a reactor's pressure can be far slower, and a surface far faster. The rates aren't checked against measurements, and an error of 10 kJ/mol changes one 8-fold at 300 °C. The methods share their entropies, whose error can be tenfold too, and isn't in the spread.", "200 °C": {"log10_of_the_rate_per_s": {"ωB97M-V": 12.0, "PBE0-D3(BJ)": 9.9, "r²SCAN-D4": 13.0, "ωB97M(2)": 10.0, "CCSD(T)": 10.4}, "spread_across_methods_in_powers_of_ten": 3.1, "at the cap that kT/h sets": ["r²SCAN-D4"], "in_ωB97M-V": {"set_by": "the products' parting", "ΔH_kJ_per_mol": 83, "log10_of_the_prefactor_of_exp(−ΔH/RT)_per_s": 21.2}}, "300 °C": {"log10_of_the_rate_per_s": {"ωB97M-V": 13.1, "PBE0-D3(BJ)": 11.8, "r²SCAN-D4": 13.1, "ωB97M(2)": 11.9, "CCSD(T)": 12.2}, "spread_across_methods_in_powers_of_ten": 1.2, "at the cap that kT/h sets": ["ωB97M-V", "r²SCAN-D4"]}, "400 °C": "In every method it's at the cap that kT/h sets, 10^13.1 per s, so the energies don't limit it."}, "species": [{"species": "[Ti(SH)4]2", "name": "tetrakis(sulfanyl)titanium dimer", "formula": "H8S8Ti2", "spin": "singlet", "starts_relaxed": {"by the learned potential": 116, "by DFT, until clearly higher": 6}, "in_PBE0-D3(BJ)": {"bonds_to_the_centre": [{"ligand": "SH", "count": 1, "binds": "bridging", "distances_Å": {"Ti–S": [2.425, 2.559]}, "sum_of_those_bonds'_orders": 1.12, "ligand's_intrinsic_charge_e": -0.24}, {"ligand": "SH", "count": 2, "distances_Å": {"Ti–S": 2.301}, "bond_order": 1.07, "relaxed_force_constant_N_per_m": 180, "ligand's_intrinsic_charge_e": -0.28}, {"ligand": "SH", "count": 3, "distances_Å": {"Ti–S": 2.285}, "bond_order": 1.12, "relaxed_force_constant_N_per_m": 186, "ligand's_intrinsic_charge_e": -0.25}, {"ligand": "SH", "count": 1, "binds": "bridging", "distances_Å": {"Ti–S": [2.491, 2.569]}, "sum_of_those_bonds'_orders": 1.03, "ligand's_intrinsic_charge_e": -0.27}, {"ligand": "SH", "count": 1, "binds": "bridging", "distances_Å": {"Ti–S": [2.315, 2.865]}, "sum_of_those_bonds'_orders": 1.15, "ligand's_intrinsic_charge_e": -0.21}], "angles_degrees": {"S–Ti–S": [72, 73, 78, 82, 86, 87, 91, 94, 96, 104, 105, 107, 149, 154, 177]}, "distance_between_the_centres_Å": 3.263, "bond_order_between_the_centres": 0.04, "centre's_charge_e": {"intrinsic": 1.0, "Bader": 1.88}, "dipole_moment_D": 1.01, "highest_filled_level_eV": -7.56, "orbital_gap_eV": 4.1, "zero_point_energy_kJ_per_mol": 204.3, "entropy_at_298_K_J_per_mol_K": 612, "strongest_harmonic_infrared_bands_[cm⁻¹,km/mol]": [[379, 38], [400, 192], [406, 92], [434, 40], [534, 97]], "atoms_Å": "Ti 0.000 0.000 0.000; S -0.983 -0.688 -2.261; H -0.036 -1.425 -2.869; S 2.006 -1.100 -0.245; H 2.635 -0.001 -0.698; S -0.151 0.637 2.206; H 1.155 0.396 2.429; S 0.401 2.120 -0.753; H 0.456 1.841 -2.067; Ti -2.143 -2.301 -0.872; S -2.557 -0.103 0.224; H -2.932 0.630 -0.839; S -0.659 -2.649 0.871; H -1.391 -2.136 1.877; S -1.310 -3.814 -2.357; H -1.848 -4.817 -1.629; S -4.313 -3.018 -0.817; H -4.663 -2.211 0.201"}}, {"species": "Ti(SH)4", "name": "tetrakis(sulfanyl)titanium", "formula": "H4S4Ti", "spin": "singlet", "starts_relaxed": {"by the learned potential": 32, "by DFT, until clearly higher": 3}, "in_PBE0-D3(BJ)": {"bonds_to_the_centre": [{"ligand": "SH", "count": 4, "distances_Å": {"Ti–S": 2.269}, "bond_order": 1.1, "relaxed_force_constant_N_per_m": 204, "ligand's_intrinsic_charge_e": -0.26}], "angles_degrees": {"S–Ti–S": [108, 109, 112]}, "centre's_charge_e": {"intrinsic": 1.05, "Bader": 1.86}, "dipole_moment_D": 0.0, "highest_filled_level_eV": -7.9, "orbital_gap_eV": 4.89, "zero_point_energy_kJ_per_mol": 93.7, "entropy_at_298_K_J_per_mol_K": 420, "strongest_harmonic_infrared_bands_[cm⁻¹,km/mol]": [[259, 33], [395, 99], [454, 52], [502, 62], [543, 84]], "atoms_Å": "Ti 0.000 0.000 0.000; S -1.581 1.626 0.067; H -0.629 2.488 0.480; S -0.862 -1.793 -1.091; H -1.665 -2.017 -0.030; S 1.857 0.686 -1.109; H 1.061 1.126 -2.106; S 0.591 -0.520 2.128; H 1.238 -1.605 1.652"}}], "notes_on_the_results": {"remarks": ["The dimer is bridged by 3 SH."]}, "run_times": ["search over shapes, conformers and spins, with the learned potential OrbMol-v2, 2 runs (9 to 18 atoms): 63 to 480 s each on 4 vCPUs (AMD EPYC).", "PBE0-D3(BJ) relaxations and vibrations, in the DFT code (18 atoms): 1,770 s on 16 vCPUs (AMD EPYC).", "single points in four functionals, with PBE0's charges and bond orders, in the DFT code (18 atoms): 449 s on 16 vCPUs (Intel Xeon).", "PBE0-D3(BJ) relaxations and vibrations, in the DFT code (9 atoms): 425 s on 4 vCPUs (AMD EPYC).", "single points in four functionals, with PBE0's charges and bond orders, in the DFT code (9 atoms): 115 s on 4 vCPUs (AMD EPYC).", "CCSD(T) in a triple-zeta basis, and MP2 in a quadruple-zeta one, in the DFT code (18 atoms): 42 s on one H200.", "CCSD(T) in a triple-zeta basis, and MP2 in a quadruple-zeta one, in the DFT code (9 atoms): 49 s on 16 vCPUs (AMD EPYC)."]}